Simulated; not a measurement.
{"formula": "NbFeSb", "space_group": "F-43m", "property": "the elastic constants, and the bulk, shear and Young's moduli", "method": {"name": "small strains, starting from the crystal as relaxed in r²SCAN+rVV10", "program": "our DFT code", "run_in": "r²SCAN+rVV10", "as_run": ["Our DFT code strained the relaxed crystal, in r²SCAN+rVV10."], "in_general": "The cell is strained slightly along each independent direction, its atoms are relaxed, and the elastic constants are read from the stresses, in the ground state's own method and magnetic order. The moduli are Hill's means for a dense polycrystal at 0 K. They say how a perfect crystal gives at first, and nothing of when it yields or breaks. Our DFT code, VASP or ABINIT gives the forces and stresses, and our own scripts fit the constants to them. Outside our DFT code they also relax the atoms, and they correct VASP's stress for its cutoff."}, "notes": ["Our DFT code strained the relaxed crystal, in r²SCAN+rVV10."], "structure": {"cell": {"a": 5.908}, "sites": [["Nb", "4a", 0, 0, 0], ["Fe", "4c", 0.25, 0.25, 0.25], ["Sb", "4b", 0.5, 0.5, 0.5]], "relaxed_in": "r²SCAN+rVV10", "starting_structure": "a calculated one from the Materials Project"}, "values": {"bulk_modulus_in_GPa": 184, "shear_modulus_in_GPa": 91, "Young's_modulus_in_GPa": 235}, "notes_on_the_results": {"notes": ["Elastic constants in GPa (atoms relaxed under strains of about 1%): C₁₁ = 351, C₁₂ = 100, C₄₄ = 73.7.", "A polycrystal, by Hill's mean: bulk modulus 184 GPa, shear modulus 91.2 GPa, Young's modulus 235 GPa, Poisson's ratio 0.29."]}, "run_times": {"this_calculation": ["Our DFT code, r²SCAN+rVV10 relaxation in a fixed cell for the elastic constants, 2 runs (3 atoms, 1,024 k-points, 3 steps): 15 s each on 4 vCPUs (AMD EPYC)."]}}